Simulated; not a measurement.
{"formula": "AuBi2As", "space_group": "R-3m", "property": "plasma frequency and Fermi velocity", "method": {"name": "r²SCAN+rVV10", "program": "The DFT code and BoltzTraP2 26.3.1", "known_error": "In our tests on 28 metals, its plasma frequencies missed the measured ones by 13% in the median and were mostly too high, most of all in the magnets Fe and FeSn, at 1.7 and 2.6 times the measured."}, "notes": ["BoltzTraP2 interpolated the bands from 213 irreducible k-points. The sums over the Fermi surface are at 300 K, without spin–orbit coupling. The plasma frequency is Drude's, unscreened. All electrons are taken to have one mean free path λ, which isn't calculated. Correlations that make electrons heavier are left out."], "structure": {"cell": {"a": 4.1, "c": 21.117}, "sites": [["Au", "3a", 0, 0, 0], ["Bi", "6c", 0, 0, 0.2518], ["As", "3b", 0, 0, 0.5]], "relaxed_in": "r²SCAN+rVV10", "starting_structure": "a calculated one from the Alexandria database"}, "values": {"plasma_frequency_eV": 8.91, "rms_fermi_velocity_1e5_m_per_s": 13.3, "resistivity_times_mean_free_path_1e-16_ohm_m2": 8.78, "lowest_plasma_frequency_eV": 8.8, "highest_plasma_frequency_eV": 9.15, "resistivity_times_mean_free_path_along_best_axis_1e-16_ohm_m2": 8.4, "resistivity_times_mean_free_path_along_worst_axis_1e-16_ohm_m2": 8.98}, "ground_state": {"method": "r²SCAN+rVV10", "program": "dft", "energy_above_hull_meV_per_atom": 53, "magnetic_order": "none"}, "notes_on_the_results": {"notes": ["The plasma frequency is 8.80 eV in the ab plane and 9.15 along c, with a root mean square of 8.91. On their own k-mesh, these sums have 0.44 states per eV and atom at the Fermi level.", "The resistivity times λ is 8.98 × 10⁻¹⁶ Ω m² in the ab plane and 8.40 along c, with a harmonic mean of 8.78."]}, "run_times": {"this_property": ["r²SCAN+rVV10 single point with band energies, 3 runs (4 atoms, 500 k-points): from 12 s (bands at 213 k-points) to 14 s (bands at 320 k-points) on 4 vCPUs (AMD EPYC), summing to 39 s.", "BoltzTraP2, band interpolation and Boltzmann transport, 2 runs (4 atoms, 4 bands): 11 s (98 irreducible k-points) and 12 s (213 irreducible k-points) on 4 vCPUs (AMD EPYC).", "Together these used 4.1 vCPU-minutes."]}}